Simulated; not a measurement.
{"formula": "CsNpOsO6", "space_group": "Imma", "property": "altermagnetism and spin splitting", "method": {"name": "r²SCAN", "program": "dft", "known_error": "Its classing of a given order agreed with a second analysis for all 137 antiferromagnets in our tests, and r²SCAN overstated the largest splitting by 40% in the one metal that we set against photoemission (Yang et al., arXiv:2405.12575)."}, "notes": ["These values belong to the calculated collinear order, which may well not be the real one, and another order would have others.", "The remaining notes are on the crystal's structure and ground state.", "A partly filled 5f shell has several states in r²SCAN, and a calculation can end in one that is up to 0.1 eV per atom above the lowest, with another gap and another ranking of the magnetic orders.", "The moments on neptunium are the spins alone, without the orbital moment, which opposes the spin and is usually as large or larger. The real moments on neptunium, and their order, may be quite different, or they may vanish.", "r²SCAN puts the filled 5f levels of neptunium too high and the empty ones too low, so the real gap may be much wider than r²SCAN's, as it was by 1.5 to 2 eV in our tests of three dioxides.", "The ground state's two gaps alone don't show whether spin–orbit coupling has inverted the bands.", "With spin–orbit coupling a gap in r²SCAN is usually too narrow, unless the bands are inverted, so it needn't be nearer the real one than the gap without.", "The magnetic orders were compared without spin–orbit coupling, which is strong on Os, and can change which is lowest.", "r²SCAN can choose the wrong magnetic order, or give one to a crystal that really has none."], "caution": "The crystal's structure or ground state is in some doubt; see the notes after the results.", "values": {"is_altermagnet": true, "largest_spin_moment_within_a_sphere_μB": 1.04, "wave_type": "d", "mean_splitting_in_the_top_1_eV_of_filled_states_eV": 0.049, "mean_splitting_in_the_bottom_1_eV_of_empty_states_eV": 0.074, "largest_splitting_in_those_filled_states_eV": 0.296, "is_clearly_below_other_sorts_of_order": false, "best_other_order_less_best_altermagnet_meV_per_magnetic_atom": 0.9}, "structure": {"cell": {"a": 7.284, "b": 7.768, "c": 10.551}, "sites": [["Cs", "4e", 0, 0.25, 0.6105], ["Np", "4a", 0, 0, 0], ["Os", "4c", 0.25, 0.25, 0.25], ["O", "4e", 0, 0.25, 0.2945], ["O", "4e", 0, 0.25, 0.9238], ["O", "16j", 0.2037, 0.0722, 0.1238]], "relaxed_in": "r²SCAN", "starting_structure": "a calculated one from the Alexandria database"}, "ground_state": {"method": "r²SCAN", "program": "dft", "energy_above_hull_meV_per_atom": 0, "magnetic_order": "antiferromagnetic"}, "notes_on_the_results": {"notes": ["In the calculated order, spins are opposed in all of the Os–Os pairs at 3.64 Å and in half of the Np–Os pairs at 3.75 Å. The real crystal's pattern can be another.", "It is an altermagnet, of d-wave type. No translation or inversion takes one spin's atoms to the other's, but a twofold rotation does. So the two spins' bands are split, with a sign that changes across two surfaces through Γ. Of the orders that were searched, the best that isn't an altermagnet lies 1.5 meV per Np or Os atom higher. The two oppose about the same shares of the near pairs of spins, so a list of orders by those shares may show them as one. An order that alternates from cell to cell is no altermagnet. For each of the 5 distinct ways to double the cell, the one that is most like this order was also run, with no atom moved from this order's own relaxed structure. The lowest of those, which alternates across the (011) planes, lies within 1 meV per Np or Os atom of it, which is too close to rank. The energy that is given for the best other order counts the lowest of the doubled cells too.", "The splittings leave out spin–orbit coupling, and are between each band and the same band of the other spin at its k-point. A mean splitting is over a mesh of 251 k-points that is skewed to keep off the planes where symmetry allows no splitting. The largest splitting found in the top 1 eV of the filled states is 0.30 eV, between −0.63 and −0.34 eV from the valence top, at the zone-boundary point k = (0.5, 0, 0.5). Bands are paired in order of energy, which understates a splitting where they cross. Here k is in the reciprocal axes of the conventional cell. Spin–orbit coupling can quench or turn the moments of Os, so the real order is unsure.", "The remaining notes are on the crystal's structure and ground state.", "In its magnetic order, a distortion shifts atoms by up to 0.01 Å, which is averaged out in the structure that is given."]}, "run_times": {"this_property": ["r²SCAN single point with band energies (18 atoms, 144 k-points, bands at 125 k-points, spin-polarised): 2.9 min on 16 vCPUs (Intel Xeon).", "r²SCAN single point, 6 runs (spin-polarised): from 42 s (18 atoms, 4×4×4 k-mesh) to 3.5 min (36 atoms, 32 k-points) on 16 vCPUs (Intel Xeon), summing to 11 min.", "Together these used 3.8 vCPU-hours."]}}